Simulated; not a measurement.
{"formula": "Y5Co2O12", "space_group": "P1", "property": "electric field gradients and quadrupole couplings", "method": {"name": "r²SCAN+U (U = 2.3 eV on Co)", "program": "dft", "known_error": "In our tests on 74 crystals, none a known magnet or with a U, 83 quadrupole couplings lay typically 10% from the measured ones, but small ones can be far off, and in four salts with nearly degenerate d orbitals Fe's Mössbauer splittings were mostly 1.6 to 3 times too large."}, "notes": ["The gradients are for atoms at rest. Vzz is the tensor's principal value of largest size. A coupling is the size of eQVzz/h, for the isotope's tabulated quadrupole moment Q (Stone, IAEA, INDC(NDS)-0833, 2021). A site's number counts its element's sites in the structure's order.", "The gradients are those of the magnetic state, whose order, uneven filling of the orbitals or slight distortion can give a site a gradient or an asymmetry that the structure's symmetry forbids. Where it makes a site's atoms differ, the largest is given. An NQR line leaves out the hyperfine field of that order, which would split it.", "The remaining notes are on the crystal's structure and ground state.", "In our tests on oxides, the gap in r²SCAN with a U missed measured ones by 0.5 eV on average, and was about as often too wide as too narrow.", "r²SCAN+U can choose the wrong magnetic order, or give one to a crystal that really has none.", "With a U, an order of the d orbitals can distort a crystal far more than it really does."], "caution": "Some of these results are doubtful; see the notes after them.", "values": {"sites": {"Y1": {"Vzz_1e21_V_per_m2": 1.65, "asymmetry": 0.68}, "Y2": {"Vzz_1e21_V_per_m2": 1.86, "asymmetry": 0.34}, "Y3": {"Vzz_1e21_V_per_m2": -11.9, "asymmetry": 0.55}, "Y4": {"Vzz_1e21_V_per_m2": 1.37, "asymmetry": 0.71}, "Y5": {"Vzz_1e21_V_per_m2": 2.22, "asymmetry": 0.49}, "Co1": {"Vzz_1e21_V_per_m2": 9.11, "asymmetry": 0.49, "Vzz_axis": "towards a neighbouring O", "isotope": "59Co", "quadrupole_coupling_size_MHz": 92.5, "highest_NQR_line_MHz": 19.3}, "Co2": {"Vzz_1e21_V_per_m2": -14.7, "asymmetry": 0.5, "Vzz_axis": "towards a neighbouring O", "isotope": "59Co", "quadrupole_coupling_size_MHz": 149, "highest_NQR_line_MHz": 31.1}, "O1": {"Vzz_1e21_V_per_m2": 9.53, "asymmetry": 0.26, "isotope": "17O", "quadrupole_coupling_size_MHz": 5.9, "highest_NQR_line_MHz": 1.75}, "O2": {"Vzz_1e21_V_per_m2": -1.09, "asymmetry": 0.78, "isotope": "17O", "quadrupole_coupling_size_MHz": 0.672, "highest_NQR_line_MHz": 0.184}, "O3": {"Vzz_1e21_V_per_m2": -9.5, "asymmetry": 0.67, "isotope": "17O", "quadrupole_coupling_size_MHz": 5.88, "highest_NQR_line_MHz": 1.64}, "O4": {"Vzz_1e21_V_per_m2": -10.0, "asymmetry": 0.52, "isotope": "17O", "quadrupole_coupling_size_MHz": 6.22, "highest_NQR_line_MHz": 1.78}, "O5": {"Vzz_1e21_V_per_m2": -1.09, "asymmetry": 0.52, "isotope": "17O", "quadrupole_coupling_size_MHz": 0.678, "highest_NQR_line_MHz": 0.194}, "O6": {"Vzz_1e21_V_per_m2": 9.22, "asymmetry": 0.38, "isotope": "17O", "quadrupole_coupling_size_MHz": 5.71, "highest_NQR_line_MHz": 1.67}, "O7": {"Vzz_1e21_V_per_m2": -1.15, "asymmetry": 0.46, "isotope": "17O", "quadrupole_coupling_size_MHz": 0.71, "highest_NQR_line_MHz": 0.205}, "O8": {"Vzz_1e21_V_per_m2": 9.09, "asymmetry": 0.41, "isotope": "17O", "quadrupole_coupling_size_MHz": 5.63, "highest_NQR_line_MHz": 1.64}, "O9": {"Vzz_1e21_V_per_m2": -8.89, "asymmetry": 0.6, "isotope": "17O", "quadrupole_coupling_size_MHz": 5.5, "highest_NQR_line_MHz": 1.56}, "O10": {"Vzz_1e21_V_per_m2": -9.45, "asymmetry": 0.59, "isotope": "17O", "quadrupole_coupling_size_MHz": 5.85, "highest_NQR_line_MHz": 1.66}, "O11": {"Vzz_1e21_V_per_m2": 9.54, "asymmetry": 0.23, "isotope": "17O", "quadrupole_coupling_size_MHz": 5.9, "highest_NQR_line_MHz": 1.75}, "O12": {"Vzz_1e21_V_per_m2": -1.06, "asymmetry": 0.91, "isotope": "17O", "quadrupole_coupling_size_MHz": 0.656, "highest_NQR_line_MHz": 0.176}}}, "structure": {"cell": {"a": 5.716, "b": 6.695, "c": 7.147, "alpha": 105.46, "beta": 90.1, "gamma": 115.22}, "sites": [["Y", "1a", 0, 0, 0], ["Y", "1a", 0.0016, 0.9947, 0.4781], ["Y", "1a", 0.3071, 0.6119, 0.1426], ["Y", "1a", 0.6125, 0.2241, 0.2872], ["Y", "1a", 0.617, 0.227, 0.809], ["Co", "1a", 0.0725, 0.611, 0.6441], ["Co", "1a", 0.5601, 0.6114, 0.6429], ["O", "1a", 0.2084, 0.9223, 0.7202], ["O", "1a", 0.2103, 0.9157, 0.2185], ["O", "1a", 0.3107, 0.6131, 0.8162], ["O", "1a", 0.3143, 0.6094, 0.4739], ["O", "1a", 0.404, 0.3051, 0.065], ["O", "1a", 0.4091, 0.2916, 0.566], ["O", "1a", 0.7107, 0.918, 0.2212], ["O", "1a", 0.7282, 0.9311, 0.7217], ["O", "1a", 0.8115, 0.6118, 0.8172], ["O", "1a", 0.8155, 0.611, 0.4668], ["O", "1a", 0.8972, 0.3001, 0.5657], ["O", "1a", 0.9067, 0.308, 0.0683]], "relaxed_in": "r²SCAN+U (U = 2.3 eV on Co)", "starting_structure": "a guess, made by putting other elements into another crystal's structure, and relaxing or resizing it with learned potentials"}, "ground_state": {"method": "r²SCAN+U", "program": "dft", "energy_above_hull_meV_per_atom": 22, "magnetic_order": "antiferromagnetic"}, "notes_on_the_results": {"notes": ["By Löwdin's projections, Co1's d orbitals hold 6.98 electrons, and dxy + dx²−y² − (dxz + dyz)/2 − dz² is +0.44, with z along the axis of Vzz; Co2's d orbitals hold 7.07 electrons, and dxy + dx²−y² − (dxz + dyz)/2 − dz² is −0.52, with z along the axis of Vzz. These counts move charge from anions to cations, so they compare only between sites with like neighbours, and to about 0.03 electron. A positive imbalance makes Vzz more positive, but uneven p orbitals, which aren't counted, often outweigh it.", "Where the asymmetry is near 1, Vzz's sign and axis say little.", "The remaining notes are on the crystal's structure and ground state.", "The crystal's structure is within 0.1 Å of space group C2.", "The crystal's relaxation began in space group C2/m with 19 atoms in the primitive cell, and didn't keep that symmetry.", "The electrons with a U may settle in several states, and this is the lowest that a search found in this cell."]}, "run_times": {"this_property": ["r²SCAN+U single point with electric field gradients (38 atoms, 96 k-points, spin-polarised): 3.3 min on 16 vCPUs (AMD EPYC).", "r²SCAN+U single point (38 atoms, 96 k-points, spin-polarised): 3.8 min on 16 vCPUs (AMD EPYC).", "Together these used 1.9 vCPU-hours."]}}